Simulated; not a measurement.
{"material": "amorphous Zr₇₅Al₁₅Ta₁₀ oxide", "family": "amorphous high-κ oxides", "design": {"base": "Zr", "second": "Al", "second_percent": 15, "third": "Ta", "third_percent": 10, "fourth": null, "fourth_percent": 0, "nitrogen": 0}, "nominal_atomic_percent": {"Al": 5.04, "O": 66.39, "Ta": 3.36, "Zr": 25.21}, "method": "One cell of this glass, which learned potentials quenched from the melt and DFT then relaxed. One cell's values scatter about the glass's. Springs kept the hot anions from pairing. So fast a quench leaves more disorder than a real glass has, and the composition may really crystallise or unmix. VASP then calculated the cells in r²SCAN+rVV10 at one k-point, without spin. A cell counts as relaxed if no force is over 0.15 eV/Å. A learned potential proposes how the ions follow a strain or a field, and directions in which it slides are pinned. That can leave one cell's modulus a fifth too high. The moduli are Voigt's averages, an upper bound. Neighbours are counted within 1.32 times the cation's usual distance to its three nearest anions, and their means are over the cations. The mean bond length averages each kind of bond's median. The formation energy is from the elements' crystals and molecules, whose runs had their own cutoff and k-meshes, with no correction. The electrons' responses are plain r²SCAN's. The spectrum is of independent electrons on a finer mesh, with the empty bands raised by HSE06's shift. Tauc's line is fitted where α is 30,000 to 200,000 per cm, and no gap is given where it ends well below the cells' lowest transitions. The index is at 633 nm, from ε∞ in a finite field, with that spectrum's dispersion.", "check_against_measurements": {"summary": "Against measurements on dense films and bulk glasses of oxides and oxynitrides, this method's mean error, and its root-mean-square error in a change, were: density 1% low and 5% (45 cases); Young's modulus 18% low and 21% (29 cases); index 1% high and 3% (34 cases); dielectric constant κ 3% low and 37% (76 cases); Tauc gap 13% low and 23% (31 cases, and 1 with no value). Over amorphous materials of all sorts, they were 1% high and 2% for 50 bond lengths, and 1% high and 13% for 53 coordination numbers. No formation energy or thermal conductivity was compared.", "properties": {"density": {"bar": "met", "least_change_taken_as_resolved": "12%"}, "Young's modulus": {"bar": "missed, with an error in a change of 21% (23% among films), against a bar of 11% and 64% for predicting no change", "least_change_taken_as_resolved": "26%"}, "refractive index": {"bar": "missed, with an error in a change of 4.1% among films, against a bar of 3.5% and 19% for predicting no change", "least_change_taken_as_resolved": "7%"}, "dielectric constant κ": {"bar": "missed, with an error in a change of 37% (45% among films), against a bar of 15% and 90% for predicting no change", "least_change_taken_as_resolved": "57%"}, "Tauc gap": {"bar": "missed, with an error in a change of 23%, against a bar of 9% and 39% for predicting no change", "least_change_taken_as_resolved": "26%"}, "mean bond length": {"bar": "missed, with an error in a change of 2.7% among films, against a bar of 2% and 22% for predicting no change", "least_change_taken_as_resolved": "4%"}, "mean coordination number": {"bar": "missed, with an error in a change of 13% (15% among films), against a bar of 10% and 69% for predicting no change", "least_change_taken_as_resolved": "17%"}}}, "known_limit": "In the comparison with measurements, five of nine films with much La or Zr had a calculated κ of 1.6 to 1.8 times the measured one, though two of LaLuO₃ had a third too little. So a rise in κ that comes from adding either may not be real.", "atoms_in_the_cell": {"Al": 5, "O": 65, "Ta": 3, "Zr": 25}, "density_g_per_cm3": 5.383, "youngs_modulus_gpa": 115.527, "mean_coordination": 6.061, "mean_bond_length_angstrom": 2.076, "formation_energy_ev_per_atom": -3.51, "static_dielectric_constant": 19.146, "refractive_index": 2.102, "tauc_gap_ev": 5.101, "bulk_modulus_gpa": 113.053, "shear_modulus_gpa": 43.441, "electronic_dielectric_constant": 4.27, "hse06_gap_between_levels_at_gamma_ev": 5.154, "failures": [], "structure_from_the_learned_potential": {"cubic_cell_side_angstrom": 10.73, "positions_angstrom": {"Al": [[8.429, 5.771, 4.932], [8.388, 7.035, 7.504], [10.353, 1.059, 5.766], [4.705, 0.493, 6.13], [1.2, 5.025, 0.78]], "O": [[9.657, 1.65, 4.159], [1.879, 9.619, 0.071], [6.007, 9.056, 10.533], [8.432, 3.444, 9.569], [4.3, 0.206, 10.019], [0.235, 3.866, 10.495], [9.019, 8.685, 4.53], [0.885, 4.665, 2.486], [9.21, 1.046, 0.0], [6.268, 0.077, 6.828], [3.644, 6.646, 6.894], [2.301, 2.38, 3.897], [6.228, 6.057, 1.49], [1.721, 6.72, 8.618], [4.28, 7.208, 0.324], [2.988, 8.264, 4.39], [3.163, 6.026, 2.63], [7.171, 2.717, 7.177], [2.77, 4.943, 10.727], [0.04, 2.207, 1.971], [0.408, 7.592, 2.773], [9.464, 6.06, 6.326], [0.328, 6.481, 0.155], [8.7, 4.934, 0.918], [1.233, 9.474, 8.066], [2.17, 1.73, 7.68], [8.007, 2.736, 2.26], [7.311, 6.954, 5.944], [3.59, 8.665, 9.11], [0.577, 2.662, 5.639], [7.17, 0.074, 9.251], [5.487, 3.589, 1.702], [6.58, 9.836, 3.87], [5.645, 7.452, 8.522], [5.325, 8.637, 5.871], [8.095, 7.983, 0.779], [9.451, 4.357, 4.126], [1.139, 1.307, 10.022], [7.754, 6.031, 8.987], [8.315, 6.452, 3.274], [3.736, 10.279, 7.257], [10.053, 1.544, 7.608], [4.346, 2.175, 6.254], [8.69, 0.194, 5.975], [5.294, 5.28, 9.853], [4.133, 9.741, 2.344], [6.919, 4.756, 4.534], [5.368, 7.11, 3.796], [10.037, 9.44, 10.53], [7.763, 8.736, 7.704], [9.925, 7.204, 8.536], [6.745, 0.582, 1.421], [3.858, 10.728, 4.659], [0.919, 10.605, 5.487], [5.929, 4.884, 7.09], [10.337, 4.532, 8.127], [6.437, 1.788, 4.391], [1.361, 4.942, 5.071], [1.035, 7.514, 5.79], [4.231, 4.494, 5.18], [5.639, 2.585, 9.648], [9.08, 10.213, 2.141], [1.384, 10.635, 2.577], [3.547, 1.529, 1.569], [2.036, 4.248, 7.586]], "Ta": [[2.878, 0.775, 3.119], [4.855, 8.85, 3.964], [0.167, 3.283, 3.762]], "Zr": [[0.635, 8.189, 9.605], [2.497, 0.131, 8.904], [4.3, 5.244, 1.25], [9.614, 5.441, 9.77], [1.709, 6.593, 3.834], [2.627, 3.287, 5.931], [0.279, 0.235, 0.847], [5.336, 1.798, 0.648], [0.678, 2.803, 8.541], [3.746, 6.545, 8.895], [7.876, 0.935, 3.333], [7.373, 4.739, 2.464], [6.505, 7.04, 10.476], [5.585, 9.462, 8.415], [3.905, 9.179, 0.407], [5.254, 6.339, 5.795], [0.737, 5.853, 6.969], [5.94, 3.308, 5.595], [9.301, 2.895, 0.7], [7.973, 10.021, 0.274], [7.515, 9.171, 5.693], [9.265, 8.119, 2.673], [2.05, 9.212, 6.083], [8.049, 1.05, 7.734], [6.643, 4.065, 8.799]]}}, "structure_relaxed_by_dft": {"cubic_cell_side_angstrom": 10.724, "positions_angstrom": {"Al": [[8.438, 5.771, 4.919], [8.388, 7.025, 7.498], [10.358, 1.058, 5.77], [4.717, 0.511, 6.128], [1.193, 5.021, 0.785]], "O": [[9.677, 1.646, 4.155], [1.868, 9.592, 0.064], [5.993, 9.038, 10.517], [8.437, 3.418, 9.545], [4.267, 0.237, 10.069], [0.224, 3.867, 10.501], [9.028, 8.673, 4.518], [0.888, 4.658, 2.489], [9.191, 1.043, 10.714], [6.28, 0.082, 6.815], [3.61, 6.678, 6.872], [2.266, 2.367, 3.925], [6.202, 6.077, 1.5], [1.724, 6.737, 8.623], [4.26, 7.195, 0.292], [2.997, 8.269, 4.405], [3.168, 6.036, 2.615], [7.172, 2.722, 7.164], [2.755, 4.937, 10.711], [0.039, 2.198, 1.963], [0.431, 7.586, 2.762], [9.468, 6.06, 6.32], [0.317, 6.475, 0.159], [8.648, 4.924, 0.883], [1.234, 9.472, 8.069], [2.182, 1.738, 7.676], [8.004, 2.734, 2.264], [7.316, 6.948, 5.935], [3.607, 8.688, 9.094], [0.56, 2.674, 5.675], [7.145, 0.073, 9.239], [5.491, 3.59, 1.693], [6.595, 9.833, 3.863], [5.643, 7.422, 8.494], [5.338, 8.636, 5.881], [8.09, 7.974, 0.77], [9.451, 4.358, 4.14], [1.136, 1.302, 10.015], [7.745, 6.016, 8.962], [8.332, 6.438, 3.252], [3.75, 10.288, 7.253], [10.052, 1.518, 7.61], [4.349, 2.185, 6.255], [8.69, 0.201, 5.957], [5.296, 5.266, 9.861], [4.119, 9.728, 2.34], [6.92, 4.765, 4.531], [5.37, 7.11, 3.801], [10.014, 9.436, 10.528], [7.769, 8.73, 7.698], [9.912, 7.194, 8.535], [6.736, 0.581, 1.428], [3.905, 0.005, 4.649], [0.952, 10.613, 5.486], [5.893, 4.884, 7.098], [10.339, 4.528, 8.123], [6.443, 1.786, 4.406], [1.367, 4.94, 5.079], [1.022, 7.51, 5.781], [4.221, 4.508, 5.18], [5.635, 2.581, 9.637], [9.08, 10.207, 2.137], [1.379, 10.613, 2.569], [3.545, 1.56, 1.622], [2.048, 4.258, 7.6]], "Ta": [[2.867, 0.763, 3.139], [4.862, 8.858, 3.957], [0.172, 3.278, 3.773]], "Zr": [[0.617, 8.188, 9.612], [2.504, 0.135, 8.904], [4.295, 5.238, 1.231], [9.601, 5.43, 9.765], [1.729, 6.59, 3.836], [2.625, 3.285, 5.941], [0.273, 0.234, 0.854], [5.32, 1.779, 0.641], [0.677, 2.795, 8.536], [3.739, 6.531, 8.88], [7.879, 0.931, 3.34], [7.35, 4.735, 2.455], [6.502, 7.028, 10.468], [5.583, 9.439, 8.379], [3.897, 9.16, 0.401], [5.249, 6.357, 5.8], [0.746, 5.856, 6.974], [5.929, 3.324, 5.59], [9.286, 2.886, 0.697], [7.953, 10.021, 0.265], [7.53, 9.165, 5.684], [9.278, 8.112, 2.654], [2.05, 9.188, 6.103], [8.046, 1.054, 7.735], [6.639, 4.057, 8.79]]}}, "run_times": ["melt and quench on the learned potential PET-MAD-S 1.6 (with VASP's single points, to correct its pressure), 6 runs (96 to 104 atoms): 3,567 to 4,162 s each on 4 vCPUs (Intel Xeon).", "r²SCAN+rVV10 relaxation in VASP, 6 runs (96 to 104 atoms): 355 to 1,704 s each on 16 vCPUs (AMD EPYC, Intel Xeon).", "r²SCAN response to a field in VASP, 4 runs (96 to 98 atoms): 1,062 to 2,547 s each on 16 vCPUs (AMD EPYC, Intel Xeon).", "r²SCAN+rVV10 force constants in VASP, 4 runs (96 to 98 atoms): 428 to 668 s each on 16 vCPUs (AMD EPYC).", "r²SCAN+rVV10 elastic constants in VASP, 6 runs (96 to 104 atoms): 744 to 1,324 s each on 16 vCPUs (AMD EPYC, Intel Xeon).", "HSE06 levels in VASP, 4 runs (96 to 98 atoms): 163 to 339 s each on 16 vCPUs (AMD EPYC, Intel Xeon).", "r²SCAN optical spectrum in VASP, 4 runs (96 to 98 atoms): 504 to 1,095 s each on 16 vCPUs (AMD EPYC, Intel Xeon)."]}